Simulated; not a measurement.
{"formula": "BaSe", "space_group": "Fm-3m", "property": "the elastic constants, and the bulk, shear and Young's moduli", "method": {"name": "small strains, starting from the crystal as relaxed in PBE", "program": "our DFT code", "run_in": "PBE", "as_run": ["Our DFT code strained the relaxed crystal, in PBE."], "in_general": "The cell is strained slightly along each independent direction, its atoms are relaxed, and the elastic constants are read from the stresses, in the ground state's own method and magnetic order. The moduli are Hill's means for a dense polycrystal at 0 K. They say how a perfect crystal gives at first, and nothing of when it yields or breaks. Our DFT code, VASP or ABINIT gives the forces and stresses, and our own scripts fit the constants to them. Outside our DFT code they also relax the atoms, and they correct VASP's stress for its cutoff."}, "notes": ["Our DFT code strained the relaxed crystal, in PBE."], "values": {"bulk_modulus_in_GPa": 36, "shear_modulus_in_GPa": 21, "Young's_modulus_in_GPa": 53}, "structure": {"cell": {"a": 6.657}, "sites": [["Ba", "4a", 0, 0, 0], ["Se", "4b", 0.5, 0.5, 0.5]], "relaxed_in": "PBE", "starting_structure": "a measured one from the Crystallography Open Database"}, "notes_on_the_results": {"notes": ["Elastic constants in GPa (atoms relaxed under strains of about 1%): C₁₁ = 80.1, C₁₂ = 14.0, C₄₄ = 15.7.", "A polycrystal, by Hill's mean: bulk modulus 36.0 GPa, shear modulus 21.2 GPa, Young's modulus 53.3 GPa, Poisson's ratio 0.25."]}, "run_times": {"this_calculation": ["Our DFT code, PBE relaxation in a fixed cell for the elastic constants, 2 runs (2 atoms, 6×6×6 k-mesh, 1 step): 5 to 6 s each on 4 vCPUs (Intel Xeon)."]}}